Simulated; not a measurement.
{"fragment": "CH3CH2CH", "formula": "C3H6", "face": "PtSi(011)", "about": "Part of a network of reactions for the thermal atomic layer deposition of PtSi on itself. The slab was cut from the crystal at rev-vdW-DF2's lattice (a = 5.657, b = 3.626, c = 5.967 Å), and is 8.2 Å thick, with its lowest 50% of atoms held and Si outermost. In rev-vdW-DF2 it had the lowest surface energy of 37 endings of 9 low-index faces that aren't polar, each in its smallest cell, at chemical potentials midway between those of the film's equilibria with its two neighbouring solids. In rev-vdW-DF2's tests of this slab with Cl, CO and an adatom, a finer k-mesh than the energies' moved an energy of adsorption by up to 0.02 eV (1.4%), and more held layers by 0.11 eV (9.7%), where the percentages are of those energies' mean size.", "method": "Plane-wave PAW DFT. rev-vdW-DF2 made the structures and vibrations, from starts that learned potentials proposed, and r²SCAN+rVV10, optB88-vdW and RPBE are single points on those structures. optB88-vdW is close kin to rev-vdW-DF2, so their agreement shows little, and RPBE has no dispersion, so it binds large fragments too weakly. A star marks what is adsorbed. Each fragment is alone in its cell on a clean face, where a film that grows is crowded and rough. Energies are electronic, with no zero-point energy unless they say so. The slab is Pt48Si48, with its lowest 48 atoms held, in a cell of 1.58 nm² by 25 Å, with a dipole correction. Its k-mesh is 2×2 shifted for structures and 2×2 shifted for energies, which are extrapolated from a Gaussian smearing of 0.2 eV. Each energy had a search for lower electronic states. rev-vdW-DF2's also tested for a magnet, and the other methods have spin only where it found one. Free molecules and solids were relaxed in rev-vdW-DF2 too, in cells and meshes of their own, and each method has one cutoff for them and the slab. Atoms count as bonded within 1.22 times the sum of their covalent radii plus 0.1 Å, and hollows of different stacking aren't told apart. Wavenumbers are with the slab held still, so by the reduced mass the stretch of a bond to one of its atoms is too low, by up to about half where that atom is much the lighter.", "search": "The learned potential PET-MAD relaxed 112 starts, which were made by docking it at random sites. It then tried 64 changes to the lowest. Another learned potential relaxed 144 more starts. DFT relaxed 5 of the proposed structures.", "known_errors": ["Against 9 binding energies of H, O and small molecules on Ru, Rh and Ir, derived from measurements, the mean absolute error was 0.33 eV (29% of the mean size) in rev-vdW-DF2, 0.49 (43%) in r²SCAN+rVV10, 0.33 (29%) in optB88-vdW and 0.29 (25%) in RPBE. In rev-vdW-DF2, all of them were too strong. RPBE's error is mostly that of NH₃ and two alkanes, which it binds too weakly or not at all. In rev-vdW-DF2, 7 differences between them of over 0.2 eV (0.61 on average) were 25% off, and 100% had the right sign. So rev-vdW-DF2 missed our pass mark (0.2 eV and 25%, with differences under 50% off and 85% right in sign). Trends between faces are barely tested. No measured case had a halogen, a precursor or a large ligand, or was on Mo or a compound.", "A random 75 early fragments were searched again, about three times as hard and from another seed. In rev-vdW-DF2 that found a state over 0.1 eV lower (3% of a mean formation energy) in 6 of them, by at most 0.8 eV. The larger ones among them had had about 50 to 65 starts on PET-MAD, where later ones have 112."], "first_starts_that_became_something_else_on_PET-MAD": {"CH3CCH* + 2 H*": 1}, "formation_energy_eV": {"reaction": "3 CH4(g) → CH3CH2CH* + 3 H2(g)", "rev-vdW-DF2": 2.02, "r²SCAN+rVV10": 2.14, "optB88-vdW": 2.0, "RPBE": 2.98, "range": "0.98 eV, 43% of their mean size (0.14 eV without RPBE)", "signs": "agree"}, "in_rev-vdW-DF2": {"bonded": "C to 1 Pt and 1 Si", "bonds_to_the_slab_Å": {"C1–Si(s)": [1.82], "C1–Pt(s)": [2.44]}, "own_bonds_Å": {"C1–H2": 1.1, "C1–C3": 1.5, "C3–H4": 1.11, "C3–H5": 1.1, "C3–C6": 1.53, "C6–H7": 1.1, "C6–H8": 1.1, "C6–H9": 1.1}, "bader_charge_e": -0.73, "bader_charges_e": {"C1": -0.85, "H2": 0.03, "C3": 0.07, "H4": 0.01, "H5": 0.0, "C6": 0.03, "H7": -0.0, "H8": -0.01, "H9": -0.01}, "work_function_eV": {"clean": 5.07, "with_it": 4.83}, "d_band_centre_of_the_bonded_atoms_when_clean_eV": -3.52, "largest_move_of_a_slab_atom_Å": 0.11, "wavenumbers_cm-1": "53 87 136 194 233 263 347 634 748 779 913 993 1030 1091 1197 1231 1314 1354 1401 1434 1441 2878 2929 2942 2981 2991 3009", "poses_and_their_eV_above_it_on_the_structures_mesh": [["C to 1 Pt and 1 Si", 0.0], ["C to 2 Si", 0.06], ["C to 2 Si", 0.09], ["C to 2 Si", 0.14]], "structure_Å": "C1 0.00 0.00 1.25; H2 -0.94 -0.18 1.79; C3 1.23 -0.33 2.05; H4 1.32 0.43 2.84; H5 2.13 -0.24 1.43; C6 1.16 -1.72 2.70; H7 2.07 -1.92 3.29; H8 1.06 -2.50 1.94; H9 0.29 -1.80 3.37; Pt(s) -0.36 -1.14 -0.87; Si(s) -0.19 1.26 -0.05"}, "run_times": ["a search for a fragment's poses with the learned potential PET-MAD (105 atoms): 460 s on 16 vCPUs (AMD EPYC).", "relaxations with a learned potential, and not DFT (105 atoms): 14 s on one shared H100.", "rev-vdW-DF2 relaxation of a slab, 6 runs (96 to 105 atoms): 43 to 589 s each on 16 vCPUs (AMD EPYC, Intel Xeon).", "rev-vdW-DF2 single point on a slab, with a search for lower electronic states, 3 runs (96 to 105 atoms): 25 to 295 s each on 16 vCPUs (AMD EPYC).", "r²SCAN+rVV10 single point on a slab, with a search for lower electronic states, 2 runs (96 to 105 atoms): 137 to 162 s each on 16 vCPUs (AMD EPYC).", "optB88-vdW single point on a slab, with a search for lower electronic states, 2 runs (96 to 105 atoms): 42 to 46 s each on 16 vCPUs (AMD EPYC).", "RPBE single point on a slab, with a search for lower electronic states, 2 runs (96 to 105 atoms): 25 to 62 s each on 16 vCPUs (AMD EPYC).", "rev-vdW-DF2 force constants of an adsorbate by finite differences in the DFT code, 2 runs (105 atoms): 1,326 to 2,058 s each on 16 vCPUs (Intel Xeon)."]}